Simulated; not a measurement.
{"formula": "ZrVO4F", "space_group": "C2/m", "property": "Seebeck coefficient against doping and temperature", "of": {"carriers": "electrons"}, "method": {"name": "Boltzmann equation at a constant relaxation time, on r²SCAN's bands with spin–orbit coupling", "program": "The DFT code and BoltzTraP2 26.3.1", "known_error": "In our only tests with gaps over 1 eV in r²SCAN, on three oxides and TiCoSb, whose gaps reach 2.2 eV, it fell short of all 14 measured coefficients, typically by a third."}, "notes": ["BoltzTraP2 interpolated the bands from 132 k-points that symmetry leaves distinct, and misses further points near the edges by about 1 meV.", "Each mass is that of one parabolic band with as many electrons and the same conductivity or Seebeck coefficient.", "The values without an axis are for grains of all orientations side by side. In so low a symmetry the axes are the conductivity's principal ones, which are found anew at each doping and temperature.", "While one sign of carrier conducts, the coefficient depends on how the relaxation time changes with energy, and not on its length. The second set of values has scattering in proportion to the density of states, which in doped crystals missed measurements by more, nearly always falling short, and sometimes had the wrong sign.", "The highest power factor is sought among the dopings of 10¹⁷ to 10²¹ per cm³ that give the coefficient the carriers' own sign, and leave the Fermi level within 0.5 eV of the gap.", "Doping only moves the Fermi level in the static crystal's bands, which is crude at 10²¹ per cm³. Phonon drag and polarons are left out, and whether the crystal can be so doped or so heated isn't calculated.", "The remaining notes are on the crystal's structure and ground state.", "In our tests on thirteen oxides of pentavalent V, the gap in r²SCAN was from 13% narrower than the measured one to 30% wider, and more often wider."], "values": {"net_doping_per_cm3": [1e+18, 1e+19, 1e+20, 1e+21], "seebeck_coefficient_microvolt_per_K": {"300 K": [-571, -374, -186, -50], "600 K": [-660, -461, -267, -95], "900 K": [-716, -518, -322, -142]}, "seebeck_coefficient_with_scattering_by_density_of_states_microvolt_per_K": {"300 K": [-521, -324, -143, -18], "600 K": [-607, -409, -215, -41], "900 K": [-658, -460, -263, -77]}, "seebeck_coefficient_by_axis_microvolt_per_K": {"best conducting": {"300 K": [-567, -370, -182, -50], "600 K": [-656, -458, -263, -94], "900 K": [-712, -514, -318, -138]}, "second": {"300 K": [-574, -377, -189, -48], "600 K": [-661, -462, -267, -91], "900 K": [-716, -518, -321, -140]}, "third": {"300 K": [-579, -382, -193, -53], "600 K": [-669, -471, -276, -105], "900 K": [-729, -531, -334, -155]}}, "conductivity_over_relaxation_time_1e18_per_ohm_m_s": {"300 K": [0.017, 0.17, 1.7, 14], "600 K": [0.015, 0.15, 1.5, 12], "900 K": [0.011, 0.11, 1.1, 8.8]}, "conductivity_over_relaxation_time_by_axis_1e18_per_ohm_m_s": {"best conducting": {"300 K": [0.027, 0.27, 2.7, 22], "600 K": [0.024, 0.24, 2.3, 18], "900 K": [0.018, 0.18, 1.7, 13]}, "second": {"300 K": [0.015, 0.15, 1.5, 14], "600 K": [0.014, 0.14, 1.3, 11], "900 K": [0.01, 0.1, 1.0, 8.0]}, "third": {"300 K": [0.0079, 0.079, 0.79, 7.5], "600 K": [0.0075, 0.075, 0.74, 6.3], "900 K": [0.006, 0.06, 0.59, 4.9]}}, "fermi_level_above_the_conduction_band_bottom_eV": {"300 K": [-0.11, -0.05, 0.02, 0.18], "600 K": [-0.27, -0.15, -0.03, 0.15], "900 K": [-0.47, -0.29, -0.11, 0.1]}, "conductivity_mass_in_electron_masses": {"300 K": [1.7, 1.7, 1.7, 2.0], "600 K": [1.9, 1.9, 1.9, 2.4], "900 K": [2.5, 2.5, 2.5, 3.2]}, "seebeck_mass_in_electron_masses": {"300 K": [1.8, 1.8, 1.8, 1.7], "600 K": [1.8, 1.8, 1.8, 1.7], "900 K": [1.9, 1.9, 1.9, 1.9]}, "highest_power_factor_over_relaxation_time_1e10_W_per_m_K2_s": {"300 K": 6.1, "600 K": 14, "900 K": 18}, "doping_at_that_power_factor_per_cm3": {"300 K": 2e+20, "600 K": 4e+20, "900 K": 6e+20}, "seebeck_coefficient_at_that_power_factor_microvolt_per_K": {"300 K": -135, "600 K": -164, "900 K": -174}, "gap_of_these_bands_eV": 3.06}, "structure": {"cell": {"a": 9.01, "b": 6.784, "c": 6.507, "beta": 108.56}, "sites": [["Zr", "4i", 0.2148, 0, 0.1036], ["V", "4i", 0.3476, 0, 0.71], ["O", "4i", 0.252, 0, 0.4448], ["O", "4i", 0.4578, 0, 0.2356], ["O", "8j", 0.2061, 0.3087, 0.1509], ["F", "4i", 0.0165, 0, 0.8296]], "relaxed_in": "r²SCAN", "starting_structure": "a calculated one from the Alexandria database"}, "ground_state": {"method": "r²SCAN", "program": "dft", "energy_above_hull_meV_per_atom": 0, "magnetic_order": "none"}, "notes_on_the_results": {"notes": ["The bands have a gap of 3.06 eV, against a gap of 3.06 eV without spin–orbit coupling.", "Within 0.3 eV of their bottom, the conduction bands have minima at the zone-boundary point k = (0, 0, 0.5) (one valley). Here k is in the reciprocal axes of the conventional cell. Valleys with a barrier of under 15 meV between them count as one."]}, "run_times": {"this_property": ["r²SCAN+SOC single point with band energies, 2 runs (14 atoms, 48 k-points): 17 s (bands at 59 k-points) and 21 s (bands at 113 k-points) on 16 vCPUs (AMD EPYC).", "BoltzTraP2, band interpolation and Boltzmann transport (14 atoms, 11 bands, 132 irreducible k-points): 6 s on 4 vCPUs (AMD EPYC).", "BoltzTraP2, band interpolation and search for valleys (14 atoms, 11 bands, 132 irreducible k-points): 2 s on 4 vCPUs (AMD EPYC).", "Together these used 11 vCPU-minutes."]}}